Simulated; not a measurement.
{"material": "Fm-3m Co₂FeAl(100) on I4/mmm In(101)", "family": "joints between two conductors", "design": {"substrate": "In", "film": "Co2FeAl", "fit": 1}, "method": "One abrupt interface between two stoichiometric slabs in vacuum, at 0 K, with the film strained to the substrate. Indices are on the axes of each space group's standard setting. Each crystal was relaxed beforehand in r²SCAN+rVV10 in VASP. The learned potential PET-MAD ranked its faces and endings, and with D3 chose the arrangement, and but for magnetic metals and some other magnets set the film's thinning and inner displacements and each slab's far face, which DFT holds as they are. r²SCAN+rVV10 in our DFT code (PAW, 480 eV, dipole correction) relaxed up to 6 Å on each side of the interface, and the same atoms of each slab alone, for up to three pairs of endings. The values are those of the pair with the highest work of separation less the cost of its two cuts, which is the potential's.", "check_against_measurements": {"summary": "The works were compared with published values for 30 pairs. The 6 pairs of solid elements, whose values rest on estimated surface energies, were 0.27 J/m² off (root mean square), but the 24 of a metal on a carbide, nitride or boride, mostly measured as liquid drops and then raised by 28% (the median by which the solid metals' calculated surface energies exceed their liquids' measured surface tensions), were 1.3 J/m² too high on average, and their differences hardly beat predicting none (1.15 against 1.26 J/m²). The work functions of 41 faces, nearly all of elements, were 0.31 eV off, and 0.11 eV too low on average. Works between other compounds, and the distance, are unchecked. About a fifth of the library was added after this comparison: most of its magnets, ordered alloys and semimetals, every crystal of over 24 atoms, and those with Pr, Nd or a noble gas.", "properties": {"work of separation": {"bar": "missed, with an error in a change of 1.18 J/m², against a bar of 0.45 and 1.44 for predicting no change", "least_change_taken_as_resolved": "1.45 J/m²"}, "contact potential": {"bar": "missed, with an error in a change of 0.41 eV, against a bar of 0.30 and 0.82 for predicting no change", "least_change_taken_as_resolved": "0.45 eV"}}}, "warnings": ["Nothing tests whether the two crystals would react, or whether this interface could be grown. Other faces, endings or oxygen contents can give very different values."], "caution": "Some of these results are doubtful; see the notes after them.", "substrate": {"formula": "In", "space_group": "I4/mmm", "face": "(101)", "cells_in_the_ending": 1, "outer_planes_before_relaxing": "In, In at 2.7 Å", "bare_work_function_eV": 4.0}, "film": {"formula": "Co2FeAl", "space_group": "Fm-3m", "face": "(100)", "cells_in_the_ending": 1, "outer_planes_before_relaxing": "Co₂, FeAl at 1.4 Å, Co₂ at 2.8 Å", "note": "The lattice lengths are the unstrained crystal's, and the bare levels the strained film's.", "bare_work_function_eV": 4.2}, "fit": "3 cells of Co₂FeAl(100) on 5 of In(101), with [001] along [1-3-1], in 47.7 Å² and 85 atoms; the film is strained by +1.7% and −1.9% in the plane and +0.1% along its normal", "values": {"work_of_separation_J_per_m2": 2.79, "shortest_distance_across_A": 2.58, "contact_potential_eV": 0.2}, "standard_errors": {}, "definitions": {"work_of_separation_J_per_m2": "The energy to part the interface into two relaxed slabs, with the film still strained.", "shortest_distance_across_A": "The shortest distance between an atom of the substrate and one of the film.", "contact_potential_eV": "The film's work function less the substrate's, on the bare faces that join."}, "search": ["the learned potential PET-MAD, with D3's dispersion, relaxed 32 placings of 2 pairs of endings, and has a work of separation of 2.92 J/m² for this one", "Co₂FeAl ends, before relaxing and in one cell of its face, in Co₂, FeAl at 1.4 Å, Co₂ at 2.8 Å", "the potential has no spin, and was given Ni in place of Co and Cr in place of Fe", "in the search, ferromagnetic Co₂FeAl kept its bulk's structure throughout"], "other_endings": ["in the same DFT with Co₂FeAl ending in FeAl, Co₂ at 1.4 Å, FeAl at 2.8 Å, which ranks 1.03 J/m² behind: contact potential +0.04 eV and work of separation 1.75 J/m² (its joined cell's furthest atom, of In, moved 2.09 Å; less sure, for a rearranged joined cell)"], "bonding": "shortest distance across 2.58 Å (Co–In, the film's atom first); contacts within 1.17 times their covalent radii and 0.7 Å of both atoms' shortest: Co–In 42.0 per nm² at 2.58–2.86 Å, Fe–In 4.2 per nm² at 3.06 Å", "structure": {"cell_A": [[4.96, 2.882, 0.0], [-6.614, 5.764, 0.0], [0.0, 0.0, 38.4]], "symbols": "In In In In In In In In In In In In In In In In In In In In In In In In In Fe Al Co Co Fe Al Co Co Fe Al Co Co Fe Al Co Co Fe Al Co Co Fe Al Co Co Fe Al Co Co Fe Al Co Co Fe Al Co Co Fe Al Co Co Fe Al Co Co Fe Al Co Co Fe Al Co Co Fe Al Co Co Fe Al Co Co", "substrate_atoms": 25, "positions_from_the_learned_potential_A": [[-1.65, 6.81, 6.58], [0.0, 5.83, 9.28], [-4.96, 4.85, 11.91], [-1.48, 6.78, 14.51], [-3.67, 5.36, 17.3], [-0.0, 3.93, 6.58], [1.65, 2.95, 9.28], [1.65, 4.85, 11.91], [0.17, 3.82, 14.48], [-2.15, 2.7, 17.28], [-3.31, 3.93, 6.58], [-1.65, 2.95, 9.28], [-1.65, 4.85, 11.91], [-3.17, 3.97, 14.58], [-0.28, 5.2, 17.03], [1.65, 1.05, 6.58], [-3.31, 5.83, 9.28], [3.31, 1.97, 11.91], [-4.78, 6.78, 14.54], [4.5, 2.62, 17.03], [3.31, 3.93, 6.58], [0.0, 0.06, 9.28], [-0.0, 1.97, 11.91], [3.38, 4.01, 14.57], [1.42, 2.25, 17.27], [-1.19, 6.79, 31.82], [-3.67, 5.35, 31.82], [-1.74, 4.87, 30.41], [-3.12, 7.27, 30.41], [-3.67, 5.35, 29.0], [-1.19, 6.79, 29.0], [-3.12, 7.27, 27.59], [-1.74, 4.87, 27.59], [-1.19, 6.79, 26.17], [-3.67, 5.35, 26.17], [-1.74, 4.87, 24.76], [-3.12, 7.27, 24.76], [-3.67, 5.35, 23.35], [-1.19, 6.79, 23.35], [-3.12, 7.27, 21.94], [-1.74, 4.87, 21.94], [-1.19, 6.79, 20.52], [-3.67, 5.35, 20.52], [-1.74, 4.87, 19.11], [-3.12, 7.27, 19.11], [-2.3, 2.95, 31.82], [0.18, 4.39, 31.82], [2.11, 3.91, 30.41], [0.74, 6.31, 30.41], [0.18, 4.39, 29.0], [-2.3, 2.95, 29.0], [0.74, 6.31, 27.59], [2.11, 3.91, 27.59], [-2.3, 2.95, 26.17], [0.18, 4.39, 26.17], [2.11, 3.91, 24.76], [0.74, 6.31, 24.76], [0.18, 4.39, 23.35], [-2.3, 2.95, 23.35], [0.74, 6.31, 21.94], [2.11, 3.91, 21.94], [-2.3, 2.95, 20.52], [0.18, 4.39, 20.52], [2.11, 3.91, 19.11], [0.74, 6.31, 19.11], [1.56, 1.99, 31.82], [4.04, 3.43, 31.82], [-5.6, 5.83, 30.41], [-0.37, 2.47, 30.41], [4.04, 3.43, 29.0], [1.56, 1.99, 29.0], [-0.37, 2.47, 27.59], [-5.6, 5.83, 27.59], [1.56, 1.99, 26.17], [4.04, 3.43, 26.17], [-5.6, 5.83, 24.76], [-0.37, 2.47, 24.76], [4.04, 3.43, 23.35], [1.56, 1.99, 23.35], [-0.37, 2.47, 21.94], [-5.6, 5.83, 21.94], [1.56, 1.99, 20.52], [4.04, 3.43, 20.52], [-5.6, 5.83, 19.11], [-0.37, 2.47, 19.11]], "relaxed_positions_A": [[-1.65, 6.81, 6.58], [0.0, 5.83, 9.28], [-4.96, 4.85, 11.91], [-1.66, 6.78, 14.84], [-3.62, 5.3, 17.37], [0.0, 3.93, 6.58], [1.65, 2.95, 9.28], [1.65, 4.85, 11.91], [-0.05, 3.9, 14.54], [-2.3, 2.81, 17.5], [-3.31, 3.93, 6.58], [-1.65, 2.95, 9.28], [-1.65, 4.85, 11.91], [-3.35, 3.89, 14.63], [0.01, 4.55, 17.4], [1.65, 1.05, 6.58], [-3.31, 5.83, 9.28], [3.31, 1.97, 11.91], [-4.99, 6.79, 14.6], [4.18, 3.09, 17.4], [3.31, 3.93, 6.58], [0.0, 0.06, 9.28], [0.0, 1.97, 11.91], [3.25, 3.92, 14.63], [1.52, 1.94, 17.51], [-1.2, 6.71, 31.91], [-3.68, 5.27, 31.91], [-1.76, 4.79, 30.5], [-3.13, 7.19, 30.5], [-3.68, 5.27, 29.08], [-1.2, 6.71, 29.08], [-3.13, 7.19, 27.67], [-1.76, 4.79, 27.67], [-1.2, 6.71, 26.26], [-3.68, 5.27, 26.26], [-1.76, 4.79, 24.85], [-3.13, 7.19, 24.85], [-3.69, 5.27, 23.45], [-1.2, 6.71, 23.44], [-3.14, 7.2, 22.04], [-1.75, 4.77, 22.04], [-1.22, 6.71, 20.67], [-3.68, 5.27, 20.69], [-1.76, 4.89, 19.25], [-3.05, 7.12, 19.25], [-2.31, 2.87, 31.91], [0.17, 4.31, 31.91], [2.1, 3.83, 30.5], [0.72, 6.23, 30.5], [0.17, 4.31, 29.08], [-2.31, 2.87, 29.08], [0.72, 6.23, 27.67], [2.1, 3.83, 27.67], [-2.31, 2.87, 26.26], [0.17, 4.31, 26.26], [2.1, 3.83, 24.85], [0.72, 6.23, 24.85], [0.18, 4.3, 23.43], [-2.3, 2.86, 23.44], [0.73, 6.22, 22.03], [2.1, 3.83, 22.01], [-2.32, 2.88, 20.56], [0.18, 4.3, 20.61], [2.1, 3.82, 19.21], [0.58, 6.31, 19.21], [1.55, 1.91, 31.91], [4.03, 3.35, 31.91], [-5.61, 5.75, 30.5], [-0.38, 2.39, 30.5], [4.03, 3.35, 29.08], [1.55, 1.91, 29.08], [-0.38, 2.39, 27.67], [-5.61, 5.75, 27.67], [1.55, 1.91, 26.26], [4.03, 3.35, 26.26], [-5.61, 5.75, 24.85], [-0.38, 2.39, 24.85], [4.03, 3.35, 23.43], [1.54, 1.92, 23.43], [-0.38, 2.38, 22.01], [-5.62, 5.76, 22.04], [1.56, 1.89, 20.57], [4.04, 3.35, 20.6], [-5.58, 5.61, 19.23], [-0.38, 2.38, 19.21]], "largest_force_eV_per_A": 0.076}, "notes_on_the_results": {"known_limit": "Where a line on other endings gives only their values, their warnings weren't printed. Such an ending may have a field, charge in its bands, next to no gap or rearranged atoms, as about half of those in a test of junctions did. ", "warnings": ["The joined cell has rearranged, moving an atom of In in In by 1.2 Å, and another search could end elsewhere.", "The calculated cell of In differs in shape from its measured one by over 5%, so the fit and the strains may not be the real crystal's."]}, "run_times": ["structure search with the learned potential PET-MAD and D3 (85 atoms): 92 s on 16 vCPUs (AMD EPYC).", "r²SCAN+rVV10 relaxation of a slab in our DFT code, 5 runs (25 to 85 atoms): 29 to 1,272 s each on 16 vCPUs (AMD EPYC).", "r²SCAN+rVV10 single point of a slab in our DFT code, 5 runs (25 to 85 atoms): 20 to 684 s each on 16 vCPUs (AMD EPYC, Intel Xeon)."]}